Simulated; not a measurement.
{"formula": "SiP2", "space_group": "Pa-3", "property": "electron–phonon coupling and superconductivity", "method": {"name": "Harmonic phonons and their coupling to the electrons by linear response in r²SCAN, without spin–orbit coupling, and then the isotropic Eliashberg equations, with an assumed μ* of 0.13, the conventional value (arXiv:cond-mat/9604124), which we take at the phonons' root mean square energy", "program": "dft", "known_error": "In our tests on 39 superconductors it gave 0.3 to 5.5 times the measured transition temperature, and typically 1.3 times, on 20 its λ was typically 1.5 times the value inferred from experiment, and a few metals that hardly superconduct, or don't, got transitions of up to 12 K."}, "notes": ["The mesh of phonons stands for a supercell 11 Å wide. The electrons' smearing of 0.4 eV, with which the phonons were calculated, can hide a weak charge-density wave. For the sums over the Fermi surface, the phonons and their coupling were interpolated onto a much denser mesh.", "A transition temperature of zero means that none was found down to 0.1 K.", "The remaining notes are on the crystal's structure and ground state.", "A real form can lie above another if it is made at high pressure or temperature. DFT can also misrank two forms, as r²SCAN puts rutile above anatase, and hcp Co above bcc."], "caution": "The crystal's structure or ground state is in some doubt; see the notes after the results.", "values": {"electron_phonon_coupling_lambda": 0.16, "lambda_by_the_element_that_moves": {"Si": 0.05, "P": 0.11}, "three_lowest_branches_share_of_lambda_percent": 18, "most_strongly_coupled_share_of_the_zone_that_gives_half_of_lambda_percent": 25, "superconducting_temperature_K": 0.0, "superconducting_temperature_at_other_mu_star_K": {"0.10": 0, "0.16": 0}, "superconducting_temperature_anisotropic_K": 0.0, "sommerfeld_coefficient_with_phonon_enhancement_mJ_per_K2_per_mol_of_formula_units": 0.99, "states_of_both_spins_at_fermi_level_per_eV_per_atom": 0.12, "plasma_energy_eV": 2.8, "root_mean_square_fermi_speed_1e6_m_per_s": 0.62, "coupling_weighted_logarithmic_mean_phonon_energy_meV": 32, "coupling_weighted_root_mean_square_phonon_energy_meV": 37, "lambda_times_mean_square_phonon_energy_meV2": 230, "phonon_energy_below_which_half_of_lambda_lies_meV": 34, "highest_phonon_energy_meV": 62}, "structure": {"cell": {"a": 5.725}, "sites": [["Si", "4a", 0, 0, 0], ["P", "8c", 0.3914, 0.3914, 0.3914]], "relaxed_in": "r²SCAN", "starting_structure": "a measured one from the Crystallography Open Database"}, "ground_state": {"method": "r²SCAN", "program": "dft", "energy_above_hull_meV_per_atom": 14, "magnetic_order": "none"}, "notes_on_the_results": {"notes": ["With an eighth of the points on the mesh for the Fermi surface, λ comes out within 1%. The full mesh's density of states is within 3% of the converged one. The phonons' own mesh wasn't refined.", "The remaining notes are on the crystal's structure and ground state.", "The crystal lies 14 meV per atom above another structure of this formula, one from the Materials Project in space group Pbam, whose strongest bonds, judged by their lengths, form layers."]}, "run_times": {"this_property": ["r²SCAN single point, 2 runs (12 atoms): 6 s (54 k-points) and 11 s (432 k-points) on 4 vCPUs (Intel Xeon).", "r²SCAN relaxation (12 atoms, 250 k-points, 2 steps): 5 s on 16 vCPUs (Intel Xeon).", "r²SCAN DFPT electron–phonon coupling with its ground state, Boltzmann resistivity and Eliashberg equations (12 atoms, 6×6×6 k-mesh, 2×2×2 q-mesh, 14×14×14 fine k- and q-mesh): 24 min on 16 vCPUs (Intel Xeon).", "Together these used 6.3 vCPU-hours."]}}